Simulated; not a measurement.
{"film": "fluorosilicate glass (SiOF) with 7% F", "guest": "Sc", "method": "Plane-wave PAW DFT in our DFT code, at Γ, in fixed periodic cells with one added atom of the guest. Many starts were proposed by a learned potential, and r²SCAN found every structure here, with a cutoff of 330 eV, coarse grids and a held total spin. Energies are single points at those structures, with a free spin and the program's search for lower electronic states, in r²SCAN, r²SCAN+rVV10 and PBEsol at 570 eV, and in HSE06 and DD-PBE0 at 510 eV. (The cutoffs are smooth, and the program's warnings quote their upper ends, 10% higher.) Another method may prefer another site, spin or path than r²SCAN's. DD-PBE0 is PBE0 with 1/ε∞ of exact exchange, here 0.48. A full shell with a wide gap was tested for a magnetic state only in r²SCAN. There is no spin–orbit coupling, and no thermal or zero-point term. A cell's highest filled and lowest empty Kohn–Sham levels are given where they lie at the guest, shifted for its images, which can put them outside the gap.", "cells": "The film is modelled by 5 periodic cells, with no surface, which were chosen from 12 for a low energy and a wide gap. Each was built from chosen groups, with no dangling bond, by Wooten, Winer and Weaire's bond switching on our own rough springs, at a chosen 2.1 g/cm³, so its chemistry is assumed, and a deposited film has more defects. The learned potential PET-MAD-S 1.6 then relaxed each, with or without a brief anneal, and kept whichever of 50 or more local disturbances lowered it, and r²SCAN+rVV10 relaxed it to zero stress. This record uses 3 of them.", "check_against_measurements": "We found no measured energy of solution or charge level to check these against. Ten ions' bonds in silica, two silicate glasses and As₂Se₃ were a mean of 3.7% from those in X-ray absorption, and mostly too long, which missed our mark of 3%. The measured ions have compensating charges nearby, which these lack, and six are in a glass of another composition.", "known_errors": "Cells scatter by a median 0.14 eV, and in 10 trials another seed's first search moved the stablest energy by a mean of 0.15 eV (each about 6% of a typical one), and at worst by 0.65 eV. In cells four times as large, 9 energies at charge +1 moved by a mean of 0.02 eV (about 1%), 16 at +2 by 0.10 eV (2%), and 10 at higher charges by 0.25 eV (5%), and at worst by 0.53 eV. About a tenth of charged sites have a potential that is centred away from the guest, and can be further off. VASP's r²SCAN, at the same structures, differed from 21 energies of solution by a mean of 0.04 eV (1.5%). A search twice as hard found a site over 0.1 eV lower for 16 of 81 charges, and ended that much higher for 3. Real films have rarer and deeper sites, and other defects, than a few small cells do, and their density may differ.", "film_alone": {"atoms_in_a_cell": {"Si": 36, "F": 8, "O": 68}, "density_g_per_cm3": 2.2, "r²SCAN_permittivity_at_Γ_as_a_median_of_three_cells": {"static": 3.58, "optical": 2.07}, "gap_at_Γ_eV": {"r²SCAN": 6.57, "r²SCAN+rVV10": 6.45, "PBEsol": 5.86, "HSE06": 7.68, "DD-PBE0": 10.86}}, "definitions": "An energy of solution is that of moving one atom from its own crystal (hcp Sc, relaxed in each semilocal method on a dense mesh), or from the vacuum, to the lowest site found in a cell. Any electrons go to or from the middle of that method's gap. A real contact sets another Fermi level, and each eV higher adds the charge × 1 eV, so a negative energy needn't mean that the metal dissolves. A charge is the whole cell's, and needn't be the guest's oxidation state. Its images are corrected by Kumagai and Oba's scheme. Charges from 0 to +3 were tried. A learned potential relaxed over 100 starts in a cell, in its voids and its bonds, and at each charge r²SCAN relaxed the lowest few and some others. In cell 2 r²SCAN also started from low sites found there for Y. The guest replaces no atom, so a slow reaction with the film could end lower. A charge has values only if r²SCAN leaves no loose electron, hole or spin in the film in at least half of the cells, though the film's own bonds may take up or give a pair of electrons. A level under 0 or over the gap lies in a band. Two of the film's atoms count as bonded up to 0.33 Å over their covalent radii's sum, unless both are Si, Ge, B or P and they share two or more N, O or C neighbours. A bond is listed as broken or made only if their distance also changes by over 0.5 Å, and a metal's contacts with metals, Si or Ge aren't listed.", "stablest_charge_at_mid-gap": {"r²SCAN": "+1", "r²SCAN+rVV10": "+1", "PBEsol": "+1", "HSE06": "+1", "DD-PBE0": "+2"}, "its_mean_energy_of_solution_eV": {"from_its_crystal": {"r²SCAN": -0.94, "r²SCAN+rVV10": -1.1, "PBEsol": -0.87}, "from_the_free_atom": {"r²SCAN": -4.95, "r²SCAN+rVV10": -5.29, "PBEsol": -5.4, "HSE06": -4.75, "DD-PBE0": -4.81}}, "references'_moments_μB": {"the_free_atom": 1.0, "an_atom_of_its_crystal": {"r²SCAN": 0.7, "r²SCAN+rVV10": 0.7, "PBEsol": 0.0}}, "mean_charge_levels_over_the_valence_edge_eV": {"r²SCAN": {"+3/+2": 1.44, "+2/+1": 2.11, "+1/0": 4.95}, "r²SCAN+rVV10": {"+3/+2": 1.47, "+2/+1": 2.1, "+1/0": 4.94}, "PBEsol": {"+3/+2": 1.45, "+2/+1": 1.47, "+1/0": 4.72}, "HSE06": {"+3/+2": 2.16, "+2/+1": 3.08, "+1/0": 5.85}, "DD-PBE0": {"+3/+2": 3.86, "+2/+1": 5.46, "+1/0": 7.84}}, "methods_agree_on": {"the_stablest_charge": false, "the_sign_from_its_crystal": true, "the_sign_from_the_free_atom": true}, "by_charge": {"0": {"mean_from_its_crystal_eV": {"r²SCAN": 0.73, "r²SCAN+rVV10": 0.62, "PBEsol": 0.92}, "mean_from_the_free_atom_eV": {"r²SCAN": -3.28, "r²SCAN+rVV10": -3.57, "PBEsol": -3.61, "HSE06": -2.74, "DD-PBE0": -2.37}, "r²SCAN_lowest_sites": {"cell 1": {"from_its_crystal_eV": 0.54, "film's_bonds_changed": {"broken": {"Si–F": 1, "Si–O": 1}, "made": {"Si–Si": 1}}, "neighbours_Å": "F 1.92, O 2.01, F 2.22, O 2.36", "cell's_moment_μB": 1.0, "guest's_Hirshfeld_moment_μB": 0.79, "highest_filled_level": {"over_the_film's_valence_edge_eV": 5.69, "share_on_the_guest": 0.73}, "atoms_within_3.6_Å_of_the_guest_xyz": "F 0.56 -0.16 1.82; O -0.02 -0.62 -1.91; F -1.24 1.84 0.00; O 2.29 0.47 -0.30; O 1.12 2.09 -2.00; Si 2.53 1.41 -1.63; Si 3.39 -0.11 0.79; Si 0.39 -1.34 -3.26"}, "cell 2": {"from_its_crystal_eV": 0.79, "film's_bonds_changed": {"broken": {"Si–F": 1, "Si–O": 1}}, "neighbours_Å": "F 1.84, O 1.92, O 2.28, O 2.54, O 2.60, O 2.67", "guest's_Bader_charge_e": 2.0, "cell's_moment_μB": 1.0, "guest's_Hirshfeld_moment_μB": 0.29, "highest_filled_level": {"over_the_film's_valence_edge_eV": 4.15, "share_on_the_guest": 0.24}, "lowest_empty_level": {"over_the_film's_valence_edge_eV": 5.8, "share_on_the_guest": 0.3}, "atoms_within_3.6_Å_of_the_guest_xyz": "F -1.43 1.13 -0.24; O 1.26 0.15 -1.44; O 1.24 1.50 1.18; O -1.58 -1.73 -0.97; O 0.29 -2.54 0.41; O 2.04 -0.98 1.41; Si 1.31 0.25 2.44; Si -1.11 -3.08 -0.18; Si 1.68 -2.55 1.30; Si 2.73 0.43 -1.92; F -2.34 0.24 2.64; Si 1.36 3.13 1.15"}, "cell 3": {"from_its_crystal_eV": 0.86, "film's_bonds_changed": {"broken": {"Si–F": 1}}, "neighbours_Å": "F 1.86, F 2.34, O 2.41, O 2.51, O 2.56, Si 2.77", "guest's_Bader_charge_e": 1.59, "cell's_moment_μB": 1.0, "guest's_Hirshfeld_moment_μB": 0.76, "highest_filled_level": {"over_the_film's_valence_edge_eV": 5.54, "share_on_the_guest": 0.72}, "atoms_within_3.6_Å_of_the_guest_xyz": "F 1.27 -1.23 0.58; F -0.99 1.17 -1.77; O -1.38 -1.70 -1.00; O 1.69 1.83 0.28; O 0.80 -1.12 -2.16; Si -0.67 1.20 2.41; Si -0.41 -2.21 -2.24; O 2.79 0.55 -1.69; O -3.35 -0.63 0.36; Si 3.14 1.37 -0.34; Si 2.40 -0.86 -2.38; Si 1.21 3.00 1.34; Si -2.93 -1.94 -0.47; O 0.55 2.38 2.64"}}}, "+1": {"mean_from_its_crystal_eV": {"r²SCAN": -0.94, "r²SCAN+rVV10": -1.1, "PBEsol": -0.87}, "mean_from_the_free_atom_eV": {"r²SCAN": -4.95, "r²SCAN+rVV10": -5.29, "PBEsol": -5.4, "HSE06": -4.75, "DD-PBE0": -4.78}, "r²SCAN_lowest_sites": {"cell 1": {"from_its_crystal_eV": -1.35, "charge_correction_in_that_eV": 0.5, "film's_bonds_changed": {"broken": {"Si–F": 1, "Si–O": 1}, "made": {"Si–Si": 1}}, "neighbours_Å": "F 1.83, O 1.87, F 2.12, O 2.16, O 2.50", "cell's_moment_μB": 0, "lowest_empty_level": {"over_the_film's_valence_edge_eV": 4.64, "share_on_the_guest": 0.79}, "atoms_within_3.6_Å_of_the_guest_xyz": "F -0.03 -0.89 1.60; O -0.19 -1.00 -1.57; F -1.22 1.69 0.39; O 2.14 0.29 0.06; O 0.91 1.78 -1.51; Si 2.44 1.22 -1.29; Si 0.27 -1.67 -2.97; Si 3.26 -0.32 1.18; Si -1.18 3.32 0.11"}, "cell 2": {"from_its_crystal_eV": -0.98, "charge_correction_in_that_eV": 0.49, "film's_bonds_changed": {"broken": {"Si–F": 1}}, "neighbours_Å": "F 1.82, O 2.07, O 2.27, F 2.29, O 2.33, O 2.37, O 2.44", "guest's_Bader_charge_e": 2.18, "cell's_moment_μB": 0, "highest_filled_level": {"over_the_film's_valence_edge_eV": 1.02, "share_on_the_guest": 0.01}, "lowest_empty_level": {"over_the_film's_valence_edge_eV": 4.13, "share_on_the_guest": 0.82}, "atoms_within_3.6_Å_of_the_guest_xyz": "F 1.26 0.55 -1.20; O -1.95 0.33 -0.63; O -1.23 0.65 1.79; F 1.33 -0.81 1.68; O -1.38 -1.63 0.93; O -0.01 -2.11 -1.09; O -0.13 2.39 0.45; Si -2.55 -0.35 1.14; Si -1.22 -2.81 -0.18; Si -1.16 2.28 1.75"}, "cell 3": {"from_its_crystal_eV": -0.48, "charge_correction_in_that_eV": 0.5, "film's_bonds_changed": {"broken": {"Si–F": 1}}, "neighbours_Å": "F 1.80, F 2.26, O 2.32, O 2.33, O 2.49, Si 2.82", "guest's_Bader_charge_e": 2.03, "cell's_moment_μB": 0, "highest_filled_level": {"over_the_film's_valence_edge_eV": 1.1, "share_on_the_guest": 0.24}, "lowest_empty_level": {"over_the_film's_valence_edge_eV": 3.69, "share_on_the_guest": 0.81}, "atoms_within_3.6_Å_of_the_guest_xyz": "F 1.09 -1.22 0.75; F -1.07 1.11 -1.65; O 1.56 1.69 0.31; O -1.37 -1.69 -0.85; O 0.77 -1.20 -2.04; Si -0.75 1.10 2.49; Si -0.48 -2.26 -2.15; O 2.67 0.47 -1.62; Si 3.08 1.31 -0.30; O -3.28 -0.59 0.47; Si 1.15 2.92 1.38; Si 2.37 -0.94 -2.36; O 0.48 2.24 2.65; Si -2.94 -1.94 -0.35"}}}, "+2": {"mean_from_its_crystal_eV": {"r²SCAN": 0.24, "r²SCAN+rVV10": 0.03, "PBEsol": 0.59}, "mean_from_the_free_atom_eV": {"r²SCAN": -3.77, "r²SCAN+rVV10": -4.17, "PBEsol": -3.94, "HSE06": -3.99, "DD-PBE0": -4.81}, "r²SCAN_lowest_sites": {"cell 1": {"from_its_crystal_eV": 0.25, "charge_correction_in_that_eV": 1.77, "film's_bonds_changed": "none", "neighbours_Å": "O 2.17, F 2.17, O 2.21, O 2.26, O 2.54", "guest's_Bader_charge_e": 1.69, "cell's_moment_μB": 1.0, "guest's_Hirshfeld_moment_μB": 0.86, "highest_filled_level": {"over_the_film's_valence_edge_eV": 2.13, "share_on_the_guest": 0.83}, "lowest_empty_level": {"over_the_film's_valence_edge_eV": 3.32, "share_on_the_guest": 0.79}, "atoms_within_3.6_Å_of_the_guest_xyz": "O -1.43 1.53 -0.55; F 1.18 0.41 1.78; O -0.97 -1.68 1.06; O 1.05 -1.98 -0.31; O -1.50 -0.51 -1.98; Si -0.05 -2.94 0.51; Si -2.08 1.04 -2.00; Si -2.08 2.62 0.57; Si -2.00 -1.50 2.35; Si 2.71 -2.05 -0.56"}, "cell 2": {"from_its_crystal_eV": 0.25, "charge_correction_in_that_eV": 1.8, "film's_bonds_changed": "none", "neighbours_Å": "O 2.17, O 2.19, F 2.19, F 2.30, O 2.35", "guest's_Bader_charge_e": 1.69, "cell's_moment_μB": 1.0, "guest's_Hirshfeld_moment_μB": 0.87, "highest_filled_level": {"over_the_film's_valence_edge_eV": 2.12, "share_on_the_guest": 0.84}, "lowest_empty_level": {"over_the_film's_valence_edge_eV": 3.35, "share_on_the_guest": 0.82}, "atoms_within_3.6_Å_of_the_guest_xyz": "O -1.22 -1.59 0.82; O 1.91 0.58 0.88; F 1.19 -1.16 -1.42; F 0.00 0.42 2.26; O -2.26 0.07 -0.61; Si -2.75 -1.15 0.39; Si 1.60 0.62 2.52; Si 3.31 0.83 0.01; O -1.59 1.47 -2.65; O 2.81 1.33 -1.43; Si -0.73 -2.88 1.77; O 0.68 -2.48 2.37; Si -2.90 0.98 -1.86"}, "cell 3": {"from_its_crystal_eV": 0.22, "charge_correction_in_that_eV": 1.76, "film's_bonds_changed": "none", "neighbours_Å": "O 2.30, O 2.31, O 2.33, O 2.33, O 2.38, O 2.41, O 2.42", "guest's_Bader_charge_e": 1.68, "cell's_moment_μB": 1.0, "guest's_Hirshfeld_moment_μB": 0.78, "highest_filled_level": {"over_the_film's_valence_edge_eV": 2.57, "share_on_the_guest": 0.77}, "lowest_empty_level": {"over_the_film's_valence_edge_eV": 3.73, "share_on_the_guest": 0.8}, "atoms_within_3.6_Å_of_the_guest_xyz": "O -0.72 -2.04 0.77; O -1.87 1.31 0.33; O 2.21 0.69 0.17; O -0.60 0.43 2.21; O 1.61 -1.75 0.09; O 0.62 0.75 -2.21; O -1.31 -0.76 -1.88; Si -2.20 0.61 1.78; Si 2.83 -0.75 -0.36; Si -0.95 0.61 -2.73; O 0.94 2.91 0.39; Si 0.70 -2.90 0.84; O -2.86 -0.82 1.50; Si -2.37 -2.23 0.87; Si 2.44 2.28 0.55; O -1.88 1.80 -2.22; Si -2.23 2.48 -0.79; O 2.82 -0.68 -1.97; Si 2.03 0.32 -2.95"}}}, "+3": {"mean_from_its_crystal_eV": {"r²SCAN": 2.08, "r²SCAN+rVV10": 1.79, "PBEsol": 2.08}, "mean_from_the_free_atom_eV": {"r²SCAN": -1.93, "r²SCAN+rVV10": -2.41, "PBEsol": -2.46, "HSE06": -2.3, "DD-PBE0": -3.24}, "r²SCAN_lowest_sites": {"cell 1": {"from_its_crystal_eV": 2.38, "charge_correction_in_that_eV": 3.97, "film's_bonds_changed": "none", "neighbours_Å": "F 2.04, O 2.14, O 2.15, O 2.17, O 2.25, O 2.25", "guest's_Bader_charge_e": 2.2, "cell's_moment_μB": 0, "lowest_empty_level": {"over_the_film's_valence_edge_eV": 0.46, "share_on_the_guest": 0.83}, "atoms_within_3.6_Å_of_the_guest_xyz": "F 1.65 -1.09 -0.51; O -1.40 -1.29 -0.97; O -0.24 0.46 -2.09; O 0.01 1.58 1.48; O -1.23 -1.27 1.39; O 1.04 1.88 -0.69; Si -1.43 -0.65 -2.51; Si 0.68 2.87 0.60; Si -2.05 -2.21 0.27; Si 0.71 1.84 -2.32; Si 0.22 1.26 3.13; Si -2.07 -0.59 2.73; Si 2.68 -1.36 -1.86"}, "cell 2": {"from_its_crystal_eV": 2.02, "charge_correction_in_that_eV": 3.96, "film's_bonds_changed": "none", "neighbours_Å": "F 2.11, F 2.12, O 2.12, O 2.17, O 2.18, O 2.31, O 2.62, O 2.73", "guest's_Bader_charge_e": 2.22, "cell's_moment_μB": 0, "lowest_empty_level": {"over_the_film's_valence_edge_eV": 0.68, "share_on_the_guest": 0.82}, "atoms_within_3.6_Å_of_the_guest_xyz": "F -0.77 -0.17 -1.95; F -0.99 1.67 0.85; O -0.58 -1.12 1.70; O 0.34 -2.12 -0.30; O 2.07 -0.18 0.68; O 1.43 1.62 -0.83; O 1.81 -0.73 -1.75; Si 2.54 0.38 -0.83; O -2.68 -0.15 -0.51; Si -0.22 -2.70 1.15; Si 1.32 -2.31 -1.67; Si -2.40 0.17 -2.09; Si -2.09 1.84 2.11; Si -1.00 -0.65 3.32; O -1.34 0.93 3.19"}, "cell 3": {"from_its_crystal_eV": 1.84, "charge_correction_in_that_eV": 3.9, "film's_bonds_changed": "none", "neighbours_Å": "O 2.17, O 2.19, O 2.21, O 2.25, O 2.25, O 2.30, O 2.31", "guest's_Bader_charge_e": 2.19, "cell's_moment_μB": 0, "lowest_empty_level": {"over_the_film's_valence_edge_eV": 0.58, "share_on_the_guest": 0.79}, "atoms_within_3.6_Å_of_the_guest_xyz": "O 1.50 -1.56 0.09; O -0.74 -1.92 0.75; O 2.05 0.79 0.23; O -1.78 1.35 0.26; O -0.59 0.45 2.13; O -1.29 -0.66 -1.79; O 0.61 0.78 -2.09; Si -2.21 0.70 1.74; Si 2.82 -0.62 -0.26; Si -0.93 0.67 -2.74; Si 0.67 -2.82 0.84; O 0.91 3.07 0.44; O -2.89 -0.71 1.44; Si -2.42 -2.15 0.86; Si 2.38 2.41 0.59; O -1.84 1.88 -2.24; Si -2.21 2.56 -0.83; O 2.92 -0.50 -1.85; Si 2.05 0.39 -2.88"}}}}, "run_times": ["the guest's starting places, by geometry alone, 3 runs: 10 to 11 s each on 4 vCPUs (AMD EPYC).", "relaxations with a learned potential, and not DFT, 24 runs (113 atoms): 7 to 32 s each on one shared H100.", "relaxations at each charge, in r²SCAN at the searches' cutoff, in our DFT code, 3 runs (113 atoms): 2,120 to 2,512 s each on 16 vCPUs (AMD EPYC 9755, Intel Xeon 6975P-C).", "relaxations at each charge, in r²SCAN at the searches' cutoff, in our DFT code, 5 runs (113 atoms): 272 to 785 s each on 4 vCPUs (AMD EPYC, AMD EPYC 9755).", "single points in r²SCAN, then r²SCAN+rVV10, then PBEsol, with the search for lower states, in our DFT code, 15 runs (112 to 113 atoms): 63 to 303 s each on 8 vCPUs (AMD EPYC, AMD EPYC 9755, Intel Xeon 6975P-C).", "single points in HSE06, then DD-PBE0, with the search for lower states, in our DFT code, 3 runs (112 atoms): 13 to 17 s each on one H200.", "relaxations of the film with the guest taken out, in r²SCAN at the searches' cutoff, in our DFT code, 5 runs (112 atoms): 343 to 665 s each on 4 vCPUs (AMD EPYC 9755).", "single points in r²SCAN, with the search for lower states, in our DFT code, 2 runs (112 atoms): 59 to 119 s each on 8 vCPUs (AMD EPYC 9755).", "single points in HSE06, then DD-PBE0, with the search for lower states, in our DFT code, 12 runs (113 atoms): 15 to 51 s each on one H100.", "the free atom in r²SCAN, in our DFT code (1 atoms): 70 s on 8 vCPUs (AMD EPYC).", "the free atom in r²SCAN+rVV10, in our DFT code (1 atoms): 98 s on 8 vCPUs (AMD EPYC).", "the free atom in PBEsol, in our DFT code (1 atoms): 54 s on 8 vCPUs (AMD EPYC).", "the free atom in HSE06, in our DFT code (1 atoms): 101 s on 8 vCPUs (AMD EPYC).", "the free atom in DD-PBE0, in our DFT code (1 atoms): 277 s on 8 vCPUs (AMD EPYC).", "the guest's own crystal, relaxed in r²SCAN, in our DFT code (2 atoms): 36 s on 8 vCPUs (AMD EPYC).", "the guest's own crystal, relaxed in r²SCAN+rVV10, in our DFT code (2 atoms): 35 s on 8 vCPUs (AMD EPYC).", "the guest's own crystal, relaxed in PBEsol, in our DFT code (2 atoms): 18 s on 8 vCPUs (AMD EPYC)."]}